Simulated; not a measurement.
{"property": "core-level binding energies and their shifts (XPS)", "surface": "bare α-Al₂O₃(0001)", "species": "Cl2 (chlorine), adsorbed whole. 1 of its Cl is bonded to 1 Al of the surface.", "structure_from": "r²SCAN+rVV10 in our DFT code relaxed it, after a search with a learned potential. It's the lowest structure found in which the adsorbate stays whole, but the search also met a lower product of a reaction. In that functional it lies at -0.67 eV from the clean slab and the free adsorbate.", "series": ["Core levels after adsorption of the halogens on bare α-Al₂O₃(0001), changing the halogen", "Core levels after adsorption of chlorinating gases on bare α-Al₂O₃(0001), changing the gas", "Core levels after adsorption of Cl2 on bare oxides, changing the oxide", "Core levels after adsorption of Cl2 on α-Al₂O₃(0001), changing how the surface is ended"], "slab": "The slab was cut from the bulk crystal, with 4 Al–O₃–Al layers, of which the lowest is held. Its back is bare and relaxed. Here its cell has 56 Al, 84 O and 2 Cl in all, on 1.37 nm², which makes 0.73 of the added species per nm².", "definition": "A binding energy is the energy that takes one electron out of that atom's core shell, with the other electrons relaxed and the nuclei held, as in the main line of an X-ray photoelectron spectrum (XPS). It counts from the clean face's vacuum level, with the substrate's own lines held where they are on the clean face, as spectra are aligned in practice. A measured spectrum counts from the sample's Fermi level, and so lies several eV lower, so it's the distances between the lines here, the substrate's included, that compare with one. A shift is this line less the other, so that a positive one is a higher binding energy. Its initial-state part is the change in the depth of the shell's Kohn–Sham level without a hole, and its final-state part is the rest, which is negative where the hole is better screened. Satellites, multiplets and vibrations are left out.", "method": "Plane-wave PAW DFT in VASP 6.6.1, in r²SCAN, HSE06 and PBEsol, all on that one structure, with a cutoff of 450 eV, real-space projectors, Gaussian smearing of 0.05 eV, the Γ point, and the Coulomb kernel cut off across the vacuum. The PAW files are Al_GW, O and Cl_GW. Each energy is the difference of two self-consistent total energies, with and without the hole (ΔSCF). The hole is spherical and has no spin, and the rest of the core is frozen. The runs have no spin. The electron leaves the slab. Our own classical correction turns the thin slab, with a hole in every cell, into a thick solid with one hole. It treats the hole as a charge in a layered dielectric (after Komsa and Pasquarello, Phys. Rev. Lett. 110, 095505, 2013), whose permittivity is the slab's own answer to a field in r²SCAN. With a hole the bands' fillings are held, with few or no empty bands, so VASP's warnings of too few bands and of their order are expected. The energy is minimised until a step gains under 3 meV, or for at most 16 steps (twice, if those still gain over 30), in PBEsol from the ground state's orbitals, and then in each other functional from the last one's. That aims at the state which grows out of the ground state, though where the hole pulls an empty level down, electrons can drift into it. Charges are Bader's, from critic2, and count the hole's own. They're only a rough guide to a shift, since a hole makes its atom's basin swell, and the border between two atoms of one element moves easily. So a species' gain of Bader electrons overstates what the hole draws from the slab, most of all where its atom is bonded to the surface. A bond here is a distance within about 0.4 Å of the sum of two covalent radii.", "scale": "The calculation gives only differences, so each functional is made to match one measured line of each element, which no shift depends on: Cl 2p3/2 at 207.39 eV in HCl gas (as given by Beach, 1985); Al 2p3/2 at 72.7 eV from the Fermi level in aluminium (as given by Preobrajenski et al., 2021), with HSE06 made to match r²SCAN on AlCl3 gas instead; O 1s at 539.9 eV in H2O gas (as given by Ozaki et al., 2016). ", "known_errors": "Our lab check was on OH, water and small molecules on oxides, half of them on TiO₂. r²SCAN missed 14 measured shifts between two lines of one element in one sample by 0.30 eV on average, or 11% of their mean size (HSE06 by 0.31 eV and PBEsol by 0.29 eV), and by 1.1 at most, and had the right sign in 14 of the 14 of 0.2 eV or more. It missed 4 distances between lines of unlike elements by 0.34 eV on average, or 0.16% (HSE06 by 0.26 eV and PBEsol by 0.53 eV), and by 0.5 at most. That met our own marks. It had no case like this one, with such a species on this sort of substrate, so these values' errors may be larger. The scale of Al is set in a metallic crystal, and carries over to other materials less well. On such scales r²SCAN's binding energies of gases were off from measurements by -0.1 to +0.1 eV for Sn, -1.2 to -0.3 eV for Ti, -1.1 to -0.3 eV for Cr, +0.3 to +0.4 eV for Fe and +0.2 to +0.9 eV for Co (at most 0.3%), and no other element was tested. A distance between such a line and another element's has that error too, and shifts between like compounds should be surer. On the molecules by which we chose the PAW files, r²SCAN's shifts differed on average from those of all-electron PySCF, whose whole core relaxes, by 0.09 eV for Cl (3%; 7 molecules; 0.03 eV in the final-state part alone), 0.15 eV for Al (6%; 6 molecules; 0.09 eV in the final-state part alone) and 0.03 eV for O (2%; 8 molecules; 0.05 eV in the final-state part alone). In tests on a few insulators and semiconductors, a line moved by 0.03 eV on average and 0.16 at most with the holes twice as far apart, at the same coverage (21 holes, in PBEsol); by 0.03 eV on average and 0.10 at most with a thicker slab (9 holes, in PBEsol); by 0.01 eV on average and 0.08 at most with a finer k-mesh (15 holes, in PBEsol); by 0.03 eV on average and 0.13 at most with a cutoff of 600 eV and exact projectors (9 holes, in r²SCAN). Between our thin slabs of one compound, the distance of the substrate's own lines from each other varies by up to about 0.4 eV (0.7 in SrTiO₃). No shift of a surface species from a free molecule was checked against measurements, and such a one also has the error of the face's vacuum level. The lines are for this coverage, and include the field of the species in the other cells. In three PBEsol tests outside metals, a quarter of the coverage moved a line by 0.14 to 0.37 eV, or 14 to 27% of the species' change to the vacuum level. A line also depends on its structure: bonds 0.02 Å shorter moved one molecule's Hf 4f by 0.22 eV.", "substrate": {"about": "Its own lines are of a hole on one atom near the clean slab's middle, which is only 3 Å under its outermost atoms, moved by their initial-state shifts to the mean of that element's atoms there.", "binding_energy_eV": {"Al 2p3/2": {"r²SCAN": 78.69, "HSE06": 78.57, "PBEsol": 78.47}, "O 1s": {"r²SCAN": 535.34, "HSE06": 535.24, "PBEsol": 535.46}}, "electronic_permittivity_in_the_slab's_middle_in_r²SCAN": 3.2, "change_of_the_vacuum_level_from_the_clean_face's_in_r²SCAN_eV": 0.02}, "lines": [{"line": "Cl 2p3/2", "atom": "Cl1", "which_is": "Cl in Cl2, bonded to Cl, and to Al of the surface", "atoms_like_it_with_itself": 1, "bond_lengths_ang": {"Cl": [2.07], "surface Al": [2.36]}, "height_over_the_clean_face's_outermost_heavy_atom_ang": 2.2, "binding_energy_eV": {"r²SCAN": null, "HSE06": null, "PBEsol": null}}, {"line": "Cl 2p3/2", "atom": "Cl2", "which_is": "Cl in Cl2, bonded to Cl", "atoms_like_it_with_itself": 1, "bond_lengths_ang": {"Cl": [2.07]}, "height_over_the_clean_face's_outermost_heavy_atom_ang": 4.1, "binding_energy_eV": {"r²SCAN": null, "HSE06": null, "PBEsol": null}}, {"line": "Al 2p3/2", "atom": "Al3", "which_is": "surface Al bonded to 3 O, and to Cl of the species", "atoms_like_it_with_itself": 1, "bond_lengths_ang": {"O": [1.69, 1.69, 1.73], "species Cl": [2.36]}, "height_over_the_clean_face's_outermost_heavy_atom_ang": 0.2, "binding_energy_eV": {"r²SCAN": 78.91, "HSE06": 78.88, "PBEsol": 78.76}, "shifts": [{"from": "the substrate's own line", "eV": {"r²SCAN": 0.22, "HSE06": 0.31, "PBEsol": 0.29}, "initial-state_part_in_r²SCAN_eV": -0.03, "final-state_part_in_r²SCAN_eV": 0.25}], "in_r²SCAN": {"bader_charge_without_and_with_the_hole_e": [2.46, 2.88], "correction_for_the_hole's_images_already_included_eV": 2.26}}], "agreement_of_the_functionals": {"shifts_whose_sign_they_agree_on": 1, "shifts_whose_sign_they_disagree_on": 0, "their_mean_span": "0.08 eV, or 38% of the shifts' mean size"}, "clean_face's_top_atoms'_binding_energies_in_r²SCAN_eV": ["Al bonded to 3 O, 0.0 Å deep: 79.04", "Al bonded to 6 O, 1.0 Å deep: 78.19", "Al bonded to 6 O, 1.3 Å deep: 78.65"], "structure": {"about": "In Å, with z along the outward normal. The atoms with lines are numbered, and the rest of the species and the slab's nearest atoms follow.", "cell_ang": [[12.576, 0.0, 0.0], [-6.288, 10.891, 0.0], [0.0, 0.0, 21.0]], "atoms": ["Cl1 0.00 0.00 0.00", "Cl2 -0.87 0.29 1.86", "Al3 -1.15 0.52 -1.99", "O -1.40 2.15 -2.34", "O -2.41 -0.55 -2.35", "O 0.43 -0.07 -2.37", "Al -2.92 2.57 -3.21", "O -2.64 1.14 -4.50", "Al -2.02 -2.07 -3.21", "O 0.18 1.50 -4.49", "O -0.90 -1.12 -4.50", "Al 1.57 1.04 -3.23", "O -4.04 1.47 -2.34", "Al -3.81 -0.01 -3.49", "O -0.50 -2.50 -2.34", "O 1.17 2.54 -2.34", "Al -0.23 3.09 -3.48", "Al 0.67 -1.58 -3.52", "Al -1.13 0.51 -5.36"]}, "run_times": ["the ground state of a slab in VASP, in PBEsol and then r²SCAN and then HSE06, with its answer to a field (142 atoms): 1,298 s on 16 vCPUs (Intel Xeon).", "a core hole of a slab in VASP, in PBEsol and then r²SCAN and then HSE06, 3 runs (142 atoms): 1,350 to 1,587 s each on 16 vCPUs (AMD EPYC).", "a core hole of a slab in VASP, in r²SCAN and then HSE06 (142 atoms): 1,835 s on 16 vCPUs (AMD EPYC)."]}